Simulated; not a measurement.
{"formula": "Nb5Ga2Sn", "space_group": "Fmmm", "property": "relaxed structure and formation energy", "method": {"name": "r²SCAN", "program": "dft", "known_error": "On alloys and other crystals with few anions or none in our tests, it missed measured formation enthalpies by 0.05 eV per atom and volumes by 1.5% on average. Its competing phases and elements may have used any of our builds. Put on one zero, their energies agreed within 0.13 meV per atom in nine of ten, but about one magnetic run in fifty ended in another state."}, "notes": ["A learned potential took the relaxation's first steps, and DFT finished it. No distortion of lower symmetry was looked for, except any that an order of spins or orbitals brings, so the crystal may be unstable against one.", "The values with spin–orbit coupling rest on a further run, with no atom moved. All the others leave it out.", "The hull is built from a list of measured and predicted phases of these elements, in the same method. Most of those were relaxed by a learned potential and then loosely by DFT, which in a few left the potential's cell as it was.", "In our tests the cohesive energies of 22 transition metals missed by 0.4 eV per atom on average, and a compound carries its elements' errors in proportion.", "The states at the Fermi level are averaged over about 0.1 eV.", "A label such as Nb1 counts that element's sites, in the structure's order.", "The formation energy is relative to bcc Nb, α-Ga and grey Sn.", "r²SCAN puts grey tin, the reference for Sn, about 0.1 eV per atom too far below white tin, the metal (against the real difference in Mehl et al., arXiv:2010.07168). So a metal's formation energy can be about 0.1 eV too high for each Sn atom, as our fit to measured intermetallics also finds, with a wide scatter. That changes its energy above the hull only where elemental Sn is a competing phase."], "structure": {"cell": {"a": 5.11, "b": 14.772, "c": 14.915}, "sites": [["Nb", "8g", 0.2435, 0, 0], ["Nb", "16m", 0, 0.1066, 0.1711], ["Nb", "16m", 0, 0.1823, 0.3986], ["Ga", "8f", 0.25, 0.25, 0.25], ["Ga", "8h", 0, 0.1651, 0], ["Sn", "8i", 0, 0, 0.3304]], "relaxed_in": "r²SCAN", "before_relaxation": {"source": "a calculated one, made by putting other elements into a structure from the Materials Project or the Crystallography Open Database and relaxing it with the learned potential PET-OMat", "space_group": "Fmmm", "cell": {"a": 5.189, "b": 14.783, "c": 14.984}, "sites": [["Nb", "8g", 0.2446, 0, 0], ["Nb", "16m", 0, 0.106, 0.1708], ["Nb", "16m", 0, 0.1824, 0.399], ["Ga", "8f", 0.25, 0.25, 0.25], ["Ga", "8h", 0, 0.1654, 0], ["Sn", "8i", 0, 0, 0.3309]]}}, "values": {"formation_energy_eV_per_atom": -0.362, "energy_above_hull_meV_per_atom": 8, "cohesive_energy_eV_per_atom": 5.5, "band_gap_eV": 0.0, "states_at_fermi_level_per_eV_per_atom": 0.67, "unenhanced_sommerfeld_coefficient_mJ_per_K2_per_mol_of_atoms": 1.57, "density_g_per_cm3": 8.53, "volume_Å3_per_atom": 17.59, "magnetic_order": "none", "formation_energy_with_spin_orbit_eV_per_atom": -0.364, "band_gap_with_spin_orbit_eV": 0.0, "states_at_fermi_level_with_spin_orbit_per_eV_per_atom": 0.66, "dimensions_of_bonding": 3, "is_polar": false, "nearest_neighbours_Å": {"Nb–Nb": 2.49, "Ga–Ga": 2.55, "Nb–Ga": 2.69, "Nb–Sn": 2.85}, "neighbours": {"Nb1": "10 Nb (2 at 2.49 to 2.62 and 8 at 3.25 to 3.36 Å), 2 Ga at 2.74 Å and 2 Sn at 2.85 Å", "Nb2": "3 Ga (1 at 2.69 and 2 at 2.74 Å), 3 Sn (1 at 2.85 and 2 at 3.00 Å) and 9 Nb at 2.98 to 3.57 Å", "Nb3": "5 Ga (1 at 2.71, 2 at 2.75 and 2 at 2.98 Å), 1 Sn at 2.88 Å and 9 Nb at 2.98 to 3.57 Å", "Ga1": "2 Ga at 2.55 Å and 8 Nb (4 at 2.74 and 4 at 2.75 Å)", "Ga2": "10 Nb at 2.69 to 2.98 Å", "Sn": "10 Nb (4 at 2.85, 2 at 2.88 and 4 at 3.00 Å)"}, "shortest_distances_of_other_pairs_Å": {"Sn–Sn": 3.5}, "lowest_mixture_of_other_formulas": [{"formula": "Nb3Ga2", "space_group": "P4/mbm", "share_of_atoms": 0.5, "formation_energy_eV_per_atom": -0.449, "structure_is_from": "the Materials Project"}, {"formula": "Nb5GaSn2", "space_group": "I4/mcm", "share_of_atoms": 0.4, "formation_energy_eV_per_atom": -0.309, "structure_is_from": "the Materials Project"}, {"formula": "Nb3Sn", "space_group": "Pm-3n", "share_of_atoms": 0.1, "formation_energy_eV_per_atom": -0.226, "structure_is_from": "the Materials Project"}], "energy_above_that_mixture_meV_per_atom": 8}, "notes_on_the_results": {"notes": ["Another structure of this formula, one from Alexandria in space group I4/mcm, lies 3 meV per atom above the crystal, which counts as a tie, and has nearly the same volume.", "No lower state came from starting with parallel or opposed spins."]}, "run_times": {"relaxation_and_ground_state": ["The learned potential PET-MAD, first guess at the structure, which DFT may not use (16 atoms): 15 s on 4 vCPUs (AMD EPYC).", "r²SCAN single point, 13 runs (16 atoms): from 11 s (160 k-points, light settings) to 81 s (160 k-points, spin-polarised, light settings) on 4 vCPUs, summing to 10 min.", "r²SCAN relaxation (16 atoms, 160 k-points, 5 steps): 20 s on 4 vCPUs (AMD EPYC 9R45).", "r²SCAN single point with band energies (16 atoms, 160 k-points, bands at 186 k-points): 51 s on 4 vCPUs (Intel Xeon 6975P-C).", "r²SCAN single point with density of states (16 atoms, 81 k-points, 648-point k-mesh for the density of states): 73 s on 4 vCPUs (Intel Xeon Platinum 8488C).", "r²SCAN+SOC single point with density of states (16 atoms, 81 k-points, 648-point k-mesh for the density of states): 4 s on one H100 GPU.", "Together these used 51 vCPU-minutes and 4 s of an H100."]}}